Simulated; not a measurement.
{"formula": "Tl2UBr2Cl4", "space_group": "C2/m", "property": "effective masses", "method": {"name": "r²SCAN+U without spin–orbit coupling or phonons, as the bare bands' conductivity masses, averaged over each edge's carriers at 300 K", "program": "The DFT code and BoltzTraP2 26.3.1"}, "notes": ["A carrier's mass is the harmonic mean over directions.", "The distance to the next band is the least at one k-point, among the states within 0.1 eV of the edge.", "A density-of-states mass is that of one band with both spins which would hold as many carriers.", "The moments are held in their order, which a real crystal may have lost at 300 K. Another order, even of nearly the same energy, can halve or double a heavy mass.", "Values are capped at 50 mₑ. A heavier mass is only rough, and the interpolation's noise can make it far too light.", "These masses can depend strongly on the U, and with the same U two codes differed by a quarter in one of our tests. Real carriers in such a crystal may hop as small polarons, which are left out.", "In reality an actinide's 5f bands are much changed by spin–orbit coupling and by correlation, which are left out, so the figures for any edge that is made of them are only a rough guide.", "Coordinates of k are in the reciprocal axes of the conventional cell.", "The remaining notes are on the crystal's structure and ground state.", "The ground state's moments on uranium are the spins alone, without the orbital moments that spin–orbit coupling brings. The real moments on uranium, and their order, may be quite different, or they may vanish.", "In our tests on UO₂, CeO₂ and CeF₃, the gap in r²SCAN+U was about 1 to 3 eV too narrow (against the measured gaps in Chen and Kaltsoyannis, J. Phys. Chem. C 126, 11426, 2022; Lukens et al., Chemical Science, 2023; and Itoh et al., Journal of Luminescence, 2009).", "With spin–orbit coupling a gap in r²SCAN+U is usually too narrow, so it needn't be nearer the real one than the gap without.", "r²SCAN+U can choose the wrong magnetic order, or give one to a crystal that really has none."], "caution": "Some of these results are doubtful; see the notes after them.", "structure": {"cell": {"a": 13.371, "b": 7.236, "c": 7.534, "beta": 124.89}, "sites": [["Tl", "4i", 0.2413, 0, 0.769], ["U", "2a", 0, 0, 0], ["Br", "4i", 0.2507, 0, 0.3383], ["Cl", "8j", 0.0455, 0.251, 0.8054]], "relaxed_in": "r²SCAN+U (U = 1 eV on uranium)", "starting_structure": "a calculated one from the Alexandria database"}, "values": {"electron_mass_mₑ": "over 50", "electron_masses_by_direction_mₑ": {"along b": "over 50", "at 8° from a": "over 50", "at 8° from the normal to the ab plane": "over 50"}, "electron_density_of_states_mass_mₑ": 18, "effective_density_of_conduction_states_at_300_K_per_cm3": 1.9e+21, "conduction_bottom_at": "near k = (0, 0.58, 0)", "distance_to_the_next_conduction_band_of_its_spin_eV": 0.36, "distance_to_the_conduction_bottom_of_the_other_spin_eV": 0.95, "hole_mass_mₑ": 8.4, "hole_masses_by_direction_mₑ": {"at 12° from the normal to the ab plane": 5.8, "at 12° from a": 8.1, "along b": 16}, "hole_density_of_states_mass_mₑ": 5.6, "effective_density_of_valence_states_at_300_K_per_cm3": 3.4e+20, "valence_top_at": "Γ", "distance_to_the_next_valence_band_of_its_spin_eV": 0.01, "distance_to_the_valence_top_of_the_other_spin_eV": 0.96}, "ground_state": {"method": "r²SCAN+U", "program": "dft", "energy_above_hull_meV_per_atom": 8, "magnetic_order": "ferromagnetic", "kind_of_order_is_decided_in_this_method": false}, "notes_on_the_results": {"notes": ["Electrons, whose edge lies at a point near k = (0, 0.58, 0): 64 mₑ along b, 150 at 8° from a and 640 at 8° from the normal to the ab plane, with a harmonic mean of 130. Their density-of-states mass, that of one band with both spins which would hold as many carriers as all their valleys do, is 18.1 mₑ. At the edge's own wavevector, the next band of its spin lies 0.45 eV higher. Among the states within 0.1 eV of the edge, that vertical distance falls to about 0.36 eV. The other spin's edge lies about 0.95 eV higher.", "HSE06 puts the conduction bottom at zone-boundary point k = (0.5, 0.5, 0), so the electrons' masses may differ from these.", "The gap of these bands, 1.71 eV, is well under HSE06's, 3.12, so their edges may be other states than the real ones, or have other shapes.", "The remaining notes are on the crystal's structure and ground state.", "The crystal's relaxation moved far from the starting structure.", "The magnetic order is undecided, since the lowest states are too close to rank with confidence. The spins lie 7.2 Å or more apart and hardly couple, so they would be paramagnetic at all but the lowest temperatures.", "The gap depends on the order: in r²SCAN+U and on the same k-points, another state, with opposed spins and no net moment, has a gap that is 0.07 eV wider."], "on_the_method": {"known_error": "We have no test on magnets or on bands as narrow as its electrons' and holes', whose masses depend strongly on the functional and the U, and whose real carriers often hop as small polarons."}}, "run_times": {"this_property": ["r²SCAN+U single point with band energies, 5 runs (9 atoms, 128 k-points, spin-polarised): from 29 s (bands at 2 k-points) to 84 s (bands at 203 k-points) on 16 vCPUs (Intel Xeon), summing to 5.0 min.", "BoltzTraP2, band interpolation and Boltzmann transport (9 atoms, 5 bands, 219 irreducible k-points): 3 s on 4 vCPUs (AMD EPYC).", "Together these used 80 vCPU-minutes."]}}